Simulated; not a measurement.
{"formula": "HfSn2F8", "space_group": "C2/m", "property": "phonon spectrum", "method": {"name": "harmonic phonons by finite displacements in r²SCAN+rVV10", "program": "Our DFT code for the forces and phonopy 4.13 for the interpolation, with our own scripts for the force constants and sums", "known_error": "In our tests of r²SCAN, 11 of 136 crystals with a measured structure had an imaginary mode, and in 7 crystals whose lowest mode was at 20i to 73i cm⁻¹, VASP's lay within 9 cm⁻¹ of it."}, "notes": ["The force constants are from frozen waves at 6 distinct wavevectors, on a superlattice that is at least 10 Å across.", "The LO–TO splitting is from Born charges and ε∞ found by perturbation theory in our DFT code with r²SCAN.", "The zone's boundary is listed only where a wave doubles the cell.", "The dispersion's lines are in the reciprocal axes of the conventional cell, and run from Γ up to the wave that doubles the primitive cell. A point with * is interpolated, which is least sure for the lowest branches, and can make a real mode imaginary. At ζ = 0 the longitudinal modes have their shift for that direction.", "A negative frequency is an imaginary one.", "Wavevectors q are in the reciprocal axes of the conventional cell.", "The values leave out spin–orbit coupling.", "The remaining notes are on the crystal's structure and ground state.", "The gap of a halide in r²SCAN+rVV10 is typically 25 to 35% too narrow, by our tests."], "caution": "Some of these results are doubtful; see the notes after them.", "structure": {"cell": {"a": 9.391, "b": 7.44, "c": 5.437, "beta": 105.53}, "sites": [["Hf", "2a", 0, 0, 0], ["Sn", "4i", 0.3624, 0, 0.6987], ["F", "4i", 0.1253, 0, 0.7538], ["F", "4i", 0.3922, 0, 0.0929], ["F", "8j", 0.126, 0.1922, 0.2092]], "relaxed_in": "r²SCAN+rVV10", "starting_structure": "a calculated one from the Alexandria database"}, "values": {"has_imaginary_modes": true, "most_imaginary_frequency_cm-1": -20, "most_imaginary_at": "q = (0, 0, 1/2)", "highest_frequency_cm-1": 606, "optical_frequencies_at_gamma_cm-1": [23, 83, 86, 87, 90, 107, 110, 119, 131, 135, 144, 163, 165, 167, 184, 207, 225, 231, 238, 245, 282, 302, 366, 403, 418, 433, 440, 465, 466, 600], "frequencies_at_zone_boundary_cm-1": {"q = (0, 0, 1/2)": [-20, 19, 35, 41, 71, 75, 81, 88, 109, 114, 120, 136, 140, 142, 156, 158, 175, 201, 224, 224, 230, 235, 256, 272, 298, 380, 410, 420, 435, 446, 464, 563, 599], "q = (1/2, 1/2, 0)": [18, 41, 48, 58, 74, 76, 87, 97, 99, 105, 111, 131, 149, 153, 175, 180, 190, 201, 210, 211, 228, 242, 260, 297, 299, 373, 402, 411, 435, 456, 499, 529, 595], "q = (1, 0, 1/2)": [18, 26, 34, 46, 73, 77, 84, 89, 94, 99, 112, 126, 137, 138, 160, 173, 174, 213, 214, 225, 235, 242, 245, 282, 298, 393, 418, 420, 440, 443, 494, 494, 595], "q = (1, 0, 0)": [20, 35, 45, 54, 65, 71, 75, 82, 95, 111, 114, 124, 132, 143, 166, 172, 180, 195, 208, 209, 238, 245, 269, 293, 303, 365, 403, 414, 433, 445, 498, 505, 599], "q = (1/2, 1/2, 1/2)": [22, 42, 42, 56, 73, 76, 88, 88, 101, 115, 116, 128, 146, 151, 175, 179, 184, 200, 200, 219, 225, 246, 252, 283, 298, 396, 406, 422, 435, 463, 483, 519, 595]}, "dispersion_cm-1": {"(ζ, 0, 0)": {"ζ = 0": [0, 0, 0, 23, 83, 86, 90, 92, 107, 111, 119, 131, 135, 163, 165, 167, 169, 200, 225, 231, 238, 245, 254, 294, 302, 374, 403, 418, 440, 464, 465, 531, 600], "ζ = 1/6*": [-4, 5, 17, 30, 81, 83, 87, 95, 106, 111, 119, 134, 134, 159, 163, 168, 175, 200, 224, 232, 234, 246, 255, 294, 301, 373, 403, 418, 439, 457, 472, 528, 601], "ζ = 1/2*": [15, 26, 41, 45, 67, 70, 85, 86, 101, 114, 123, 124, 140, 149, 166, 174, 176, 203, 214, 216, 235, 251, 260, 295, 297, 370, 403, 424, 432, 444, 484, 515, 606], "ζ = 1": [20, 35, 45, 54, 65, 71, 75, 82, 95, 111, 114, 124, 132, 143, 166, 172, 180, 195, 208, 209, 238, 245, 269, 293, 303, 365, 403, 414, 433, 445, 498, 505, 599]}, "(0, ζ, 0)": {"ζ = 0": [0, 0, 0, 23, 83, 87, 87, 90, 110, 114, 119, 135, 144, 163, 165, 167, 184, 207, 219, 231, 238, 245, 247, 282, 302, 366, 403, 433, 440, 465, 466, 554, 600], "ζ = 5/12*": [-15, 30, 55, 64, 65, 84, 86, 98, 106, 109, 115, 131, 148, 150, 162, 180, 194, 201, 204, 223, 225, 243, 261, 290, 302, 369, 403, 420, 446, 449, 499, 539, 593], "ζ = 1/2*": [-15, 33, 57, 64, 68, 83, 86, 98, 102, 107, 116, 128, 145, 149, 164, 181, 193, 199, 203, 220, 223, 245, 263, 291, 302, 369, 403, 420, 444, 447, 505, 530, 593], "ζ = 1": [20, 35, 45, 54, 65, 71, 75, 82, 95, 111, 114, 124, 132, 143, 166, 172, 180, 195, 208, 209, 238, 245, 269, 293, 303, 365, 403, 414, 433, 445, 498, 505, 599]}, "(0, 0, ζ)": {"ζ = 0": [0, 0, 0, 23, 83, 86, 89, 90, 107, 116, 119, 131, 135, 144, 163, 165, 167, 200, 213, 225, 231, 238, 245, 284, 302, 378, 403, 418, 435, 440, 465, 567, 600], "ζ = 1/4*": [-9, 17, 21, 30, 76, 82, 86, 88, 108, 116, 118, 136, 137, 141, 158, 163, 169, 204, 214, 228, 233, 234, 251, 278, 299, 379, 411, 414, 435, 444, 465, 565, 599], "ζ = 1/2": [-20, 19, 35, 41, 71, 75, 81, 88, 109, 114, 120, 136, 140, 142, 156, 158, 175, 201, 224, 224, 230, 235, 256, 272, 298, 380, 410, 420, 435, 446, 464, 563, 599]}}, "density_of_states": {"bin_width_cm-1": 40, "percent_of_modes": [6, 11, 14, 10, 11, 11, 5, 6, 0, 3, 9, 5, 3, 2, 2, 1], "percent_imaginary": 0.4}, "mean_frequency_cm-1": null, "zero_point_energy_meV_per_atom": null, "vibrational_entropy_J_per_K_mol_atoms": null, "isochoric_heat_capacity_J_per_K_mol_atoms": null}, "ground_state": {"method": "r²SCAN+rVV10", "program": "our DFT code", "energy_above_hull_meV_per_atom": 45, "magnetic_order": "none"}, "notes_on_the_results": {"notes": ["There are imaginary modes at 1 of the 6 wavevectors that were calculated. The lowest calculated mode is 20i cm⁻¹ at q = (0, 0, 1/2). It has 100% of its kinetic energy on F. F moves furthest. So the crystal would probably distort at 0 K, unless zero-point motion prevents it. Heat can make such a structure stable, which harmonic phonons can't show.", "The optical frequencies at Γ are without the shift of the longitudinal modes, which takes none above the highest.", "The sums over the modes don't count as values, since they need every mode to be real. With every imaginary mode, which is 0.4% of all, taken as a real one of the same size, the sums over the zone give a mean frequency of 224 cm⁻¹, a zero-point energy of 41.6 meV per atom, and at 298 K an entropy of 32.2 and a heat capacity of 22.0 J/(K·mol of atoms). The lowest gap in the spectrum runs from 303 to 365 cm⁻¹."]}, "run_times": {"this_property": ["Our DFT code, r²SCAN+rVV10 single point, 23 runs (11 atoms, 64 k-points): 10 to 19 s each on 4 vCPUs (AMD EPYC), summing to 5.9 min.", "Our DFT code, r²SCAN+rVV10 single point, 69 runs (22 atoms, 32 k-points): 6 to 17 s each on 16 vCPUs, summing to 12 min.", "Our DFT code, r²SCAN DFPT permittivity and Born charges with their ground state (11 atoms, 48 k-points, further k-points of its own for the field's response): 12 s on 16 vCPUs (AMD EPYC).", "phonopy, phonon spectrum and thermal properties from given force constants (11 atoms): 3 s on 4 vCPUs (AMD EPYC).", "phonopy, phonon density of states from given force constants (11 atoms): 2 s on 4 vCPUs (AMD EPYC).", "phonopy, phonon dispersion from given force constants (11 atoms): 2 s on 4 vCPUs (AMD EPYC).", "Together these used 3.7 vCPU-hours."]}}